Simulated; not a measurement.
{"material": "amorphous Hf₂Lu₂O₇ on GaN", "family": "amorphous insulators on GaN and silicon carbide", "design": {"channel": "GaN", "host": "Hf", "guest": "Lu", "share": 0.5, "nitrogen": 0}, "what": "one cell of amorphous Hf₂Lu₂O₇", "formula": "Hf18Lu18O63", "method": "Quenched from the melt with the learned potential PET-MAD, which also gave the vibrations, and relaxed with its cell in r²SCAN (our DFT code). The gap with vibrations is from one snapshot, so its difference from the gap at rest is noisy. A gap is at Γ. It passes over one filled level for every 20 anions, and up to as many empty ones that are spread over fewer than ten atoms. The optical permittivity is from r²SCAN in VASP.", "check_against_measurements": {"summary": "Barriers for holes were compared with 18 photoemission values from three groups, mostly of simple oxides on GaN. A change of insulator within one group's values was 0.63 eV off, against 1.03 eV for predicting no change, but among the metal oxides alone it was hardly better than predicting no change. Barriers for electrons failed the same check (1.6 eV off, no better than no change), and oxynitrides, the interface's own dipole and the other properties are unchecked.", "properties": {"barrier for holes": {"bar": "missed, with an error in a change of 0.63 eV, where 0.5 was allowed and predicting no change gives 1.03", "least_change_taken_as_resolved": "0.65 eV"}}, "failed": {"barrier for electrons": "an error in a change of 1.63 eV, against a bar of 0.50 and 1.60 for predicting no change"}}, "known_limit": "Against 12 measured cases on GaN and SiC, ten of this method's conduction edges were within about 0.8 eV, as often high as low. MgO's was about 3 eV too low, and that of an oxide of Al and Ti 1.5 eV too high. So a change in the barrier for electrons between insulators was no better than predicting none.", "caveats": ["By our own rule, a cell is partly crystallised if its cations' strongest Bragg peak is over half a perfect crystal's. Glassy ones have 0.15 to 0.4 of it, and some lie between.", "The hybrid's gaps of these glasses can miss those of real films by about 2 eV either way. Silica's is 9.9 eV against a measured 8.9 (Afanas'ev and Stesmans, 2000), and MgO's barriers on GaN are 2.3 eV for holes and 0.1 for electrons, against a measured 1.2 and 2.8 (Supardan and colleagues, 2019)."], "quench_ps": 13.8, "partly_crystallised": false, "density_g_cm3": 9.069, "optical_permittivity_zz": 3.835, "gap_ev": {"r2scan": 4.332, "hse06": 5.438, "dielectric_dependent_pbe0": 6.28, "dielectric_dependent_pbe0_with_vibrations": 5.895}, "cations": {"Hf": {"anions_around": 6.056, "median_bond_angstrom": 2.093}, "Lu": {"anions_around": 6.389, "median_bond_angstrom": 2.25}}, "largest_force_left_ev_angstrom": 0.043, "structure_from_learned_potential": {"lattice_angstrom": [[11.042, 0.0, 0.0], [0.0, 11.042, 0.0], [0.0, 0.0, 11.042]], "sites_fractional": [["O", 0.1805, 0.5929, 0.1345], ["Lu", 0.469, 0.9166, 0.7188], ["O", 0.5999, 0.3426, 0.9055], ["O", 0.9437, 0.6395, 0.8677], ["Lu", 0.7568, 0.6719, 0.9948], ["Lu", 0.9295, 0.999, 0.0855], ["O", 0.5728, 0.217, 0.3621], ["Lu", 0.1928, 0.9731, 0.8861], ["O", 0.2147, 0.4898, 0.3585], ["O", 0.3908, 0.7401, 0.1843], ["Hf", 0.2475, 0.6708, 0.2948], ["O", 0.4657, 0.0327, 0.5333], ["O", 0.8712, 0.1259, 0.6103], ["O", 0.2209, 0.1329, 0.4971], ["O", 0.5175, 0.2401, 0.0787], ["Hf", 0.8929, 0.6747, 0.2643], ["Hf", 0.4041, 0.8935, 0.4215], ["Hf", 0.2105, 0.2938, 0.3947], ["O", 0.8965, 0.8649, 0.2595], ["Hf", 0.0813, 0.6756, 0.9987], ["O", 0.1089, 0.6553, 0.6114], ["O", 0.7798, 0.86, 0.0401], ["Lu", 0.7145, 0.9377, 0.8687], ["Hf", 0.5327, 0.4372, 0.0613], ["O", 0.5836, 0.5194, 0.4027], ["O", 0.0216, 0.9198, 0.5276], ["O", 0.7341, 0.5241, 0.805], ["O", 0.2388, 0.839, 0.3583], ["O", 0.694, 0.3826, 0.1811], ["Lu", 0.0448, 0.5347, 0.4818], ["Lu", 0.429, 0.8971, 0.0453], ["O", 0.5673, 0.4942, 0.6458], ["Hf", 0.2609, 0.4267, 0.149], ["O", 0.4326, 0.4824, 0.2124], ["O", 0.3629, 0.3473, 0.4933], ["O", 0.7009, 0.3138, 0.5506], ["O", 0.3261, 0.0487, 0.7459], ["O", 0.7311, 0.9971, 0.4211], ["O", 0.3157, 0.2548, 0.2341], ["Lu", 0.6373, 0.1175, 0.5384], ["Lu", 0.9794, 0.7489, 0.7086], ["Hf", 0.474, 0.1434, 0.2286], ["Hf", 0.6584, 0.6591, 0.693], ["O", 0.8945, 0.9369, 0.7687], ["O", 0.312, 0.8644, 0.5865], ["O", 0.7146, 0.701, 0.244], ["Lu", 0.7423, 0.2477, 0.0241], ["O", 0.1004, 0.0965, 0.7308], ["Hf", 0.535, 0.6483, 0.2671], ["Lu", 0.1669, 0.166, 0.1051], ["O", 0.9077, 0.4695, 0.6224], ["O", 0.105, 0.3208, 0.2326], ["O", 0.8769, 0.3888, 0.9965], ["O", 0.5337, 0.9967, 0.8983], ["O", 0.3713, 0.4593, 0.9888], ["O", 0.8034, 0.7362, 0.61], ["O", 0.4919, 0.7217, 0.6548], ["Lu", 0.8254, 0.9308, 0.5714], ["Hf", 0.9152, 0.4514, 0.8248], ["O", 0.3883, 0.6548, 0.4149], ["O", 0.5501, 0.2069, 0.706], ["O", 0.1873, 0.3386, 0.0093], ["Hf", 0.4239, 0.5167, 0.5341], ["O", 0.8618, 0.1741, 0.1514], ["O", 0.0643, 0.3358, 0.492], ["O", 0.1354, 0.8545, 0.7462], ["O", 0.35, 0.834, 0.8752], ["Hf", 0.6539, 0.3594, 0.7312], ["Lu", 0.367, 0.1955, 0.6245], ["O", 0.0757, 0.0415, 0.2124], ["O", 0.5691, 0.0028, 0.1533], ["O", 0.6605, 0.9654, 0.6736], ["O", 0.3372, 0.2874, 0.7909], ["O", 0.1938, 0.6119, 0.8748], ["Lu", 0.2752, 0.7103, 0.7205], ["O", 0.8042, 0.0967, 0.9271], ["Hf", 0.1711, 0.9856, 0.6095], ["O", 0.5939, 0.605, 0.0751], ["Lu", 0.4522, 0.1745, 0.8997], ["O", 0.8313, 0.2902, 0.765], ["O", 0.5538, 0.8147, 0.3572], ["O", 0.842, 0.2906, 0.3776], ["O", 0.9273, 0.6286, 0.0993], ["O", 0.0768, 0.3882, 0.794], ["Lu", 0.6993, 0.9038, 0.2578], ["Hf", 0.2431, 0.4288, 0.845], ["Lu", 0.918, 0.3539, 0.2046], ["Hf", 0.9342, 0.1149, 0.794], ["O", 0.0618, 0.6962, 0.3417], ["Hf", 0.8924, 0.2997, 0.5536], ["O", 0.6619, 0.7519, 0.8445], ["O", 0.8948, 0.5138, 0.3429], ["O", 0.0472, 0.095, 0.9584], ["O", 0.3195, 0.0622, 0.0233], ["O", 0.3168, 0.5199, 0.6795], ["Hf", 0.6749, 0.3661, 0.3628], ["O", 0.0885, 0.8487, 0.0149], ["Lu", 0.0638, 0.9074, 0.3403], ["O", 0.3739, 0.0142, 0.2943]]}, "structure_after_r2scan": {"lattice_angstrom": [[11.426, -0.102, 0.049], [-0.102, 10.935, 0.153], [0.049, 0.153, 10.804]], "sites_fractional": [["O", 0.1813, 0.5811, 0.1365], ["Lu", 0.4697, 0.9118, 0.7186], ["O", 0.6005, 0.3289, 0.9085], ["O", 0.9414, 0.6436, 0.8708], ["Lu", 0.7592, 0.6749, 0.0092], ["Lu", 0.9257, 0.0114, 0.0946], ["O", 0.562, 0.22, 0.3642], ["Lu", 0.1909, 0.9716, 0.8923], ["O", 0.2136, 0.4965, 0.3765], ["O", 0.387, 0.7359, 0.1794], ["Hf", 0.2481, 0.667, 0.2932], ["O", 0.4674, 0.0224, 0.5301], ["O", 0.8808, 0.1362, 0.6107], ["O", 0.2264, 0.1365, 0.5], ["O", 0.4627, 0.2546, 0.0768], ["Hf", 0.8846, 0.675, 0.2788], ["Hf", 0.4042, 0.8789, 0.4206], ["Hf", 0.2117, 0.3025, 0.4005], ["O", 0.8889, 0.8638, 0.2857], ["Hf", 0.0756, 0.6663, 0.0068], ["O", 0.101, 0.6543, 0.621], ["O", 0.7786, 0.8664, 0.0515], ["Lu", 0.7146, 0.9448, 0.8701], ["Hf", 0.5255, 0.4364, 0.0479], ["O", 0.58, 0.5163, 0.395], ["O", 0.0261, 0.9218, 0.5342], ["O", 0.7391, 0.5207, 0.8008], ["O", 0.2385, 0.8335, 0.3606], ["O", 0.6751, 0.3746, 0.1646], ["Lu", 0.049, 0.5366, 0.4852], ["Lu", 0.426, 0.8951, 0.0459], ["O", 0.5696, 0.4972, 0.6498], ["Hf", 0.2699, 0.4214, 0.137], ["O", 0.4296, 0.4805, 0.2056], ["O", 0.3632, 0.3558, 0.4982], ["O", 0.7024, 0.3155, 0.5478], ["O", 0.3244, 0.0436, 0.7421], ["O", 0.7286, 0.0058, 0.416], ["O", 0.3072, 0.2485, 0.2484], ["Lu", 0.6316, 0.1152, 0.536], ["Lu", 0.9768, 0.7602, 0.709], ["Hf", 0.4685, 0.1448, 0.2282], ["Hf", 0.6665, 0.6641, 0.692], ["O", 0.8937, 0.9417, 0.7682], ["O", 0.31, 0.8572, 0.59], ["O", 0.714, 0.6928, 0.2362], ["Lu", 0.7656, 0.2651, 0.0069], ["O", 0.1034, 0.0904, 0.7351], ["Hf", 0.5328, 0.6448, 0.2574], ["Lu", 0.1737, 0.1582, 0.1155], ["O", 0.9086, 0.465, 0.6214], ["O", 0.1128, 0.3278, 0.2291], ["O", 0.8935, 0.407, 0.0019], ["O", 0.5335, 0.9924, 0.8967], ["O", 0.3693, 0.4686, 0.9727], ["O", 0.8077, 0.7423, 0.6036], ["O", 0.5094, 0.729, 0.643], ["Lu", 0.8302, 0.9414, 0.5637], ["Hf", 0.9216, 0.4573, 0.8164], ["O", 0.3911, 0.6585, 0.4122], ["O", 0.5496, 0.2067, 0.7035], ["O", 0.1989, 0.3247, 0.0026], ["Hf", 0.4299, 0.5227, 0.5391], ["O", 0.8732, 0.1891, 0.1467], ["O", 0.056, 0.3317, 0.4818], ["O", 0.1343, 0.8525, 0.7539], ["O", 0.3501, 0.828, 0.8761], ["Hf", 0.6587, 0.3595, 0.7295], ["Lu", 0.3761, 0.1937, 0.6177], ["O", 0.0686, 0.041, 0.2223], ["O", 0.5729, 0.0198, 0.1506], ["O", 0.6667, 0.969, 0.6724], ["O", 0.3383, 0.2855, 0.783], ["O", 0.179, 0.5984, 0.8784], ["Lu", 0.2633, 0.709, 0.7299], ["O", 0.8163, 0.0949, 0.9333], ["Hf", 0.1781, 0.9866, 0.6121], ["O", 0.5876, 0.6077, 0.0682], ["Lu", 0.4494, 0.1726, 0.8967], ["O", 0.8249, 0.2918, 0.7885], ["O", 0.5521, 0.8143, 0.341], ["O", 0.8296, 0.2889, 0.3616], ["O", 0.9252, 0.6277, 0.1134], ["O", 0.0731, 0.3778, 0.7906], ["Lu", 0.6965, 0.9063, 0.2534], ["Hf", 0.2385, 0.4205, 0.837], ["Lu", 0.9341, 0.3632, 0.2053], ["Hf", 0.9428, 0.118, 0.7951], ["O", 0.0603, 0.6907, 0.3355], ["Hf", 0.8875, 0.304, 0.535], ["O", 0.6766, 0.7529, 0.8466], ["O", 0.8924, 0.5115, 0.3601], ["O", 0.0514, 0.0907, 0.9655], ["O", 0.3166, 0.0534, 0.0249], ["O", 0.318, 0.5272, 0.6811], ["Hf", 0.669, 0.3646, 0.3514], ["O", 0.0974, 0.8378, 0.026], ["Lu", 0.0651, 0.8952, 0.3455], ["O", 0.3774, 0.0029, 0.2879]]}, "run_times": ["r²SCAN and HSE06 on the channel's crystal in our DFT code (4 atoms): 11 s on 16 vCPUs (Intel Xeon).", "melt, quench and vibrations of the glass with PET-MAD, 6 runs (99 atoms): 1,200 to 2,535 s each on 4 vCPUs (AMD EPYC, Intel Xeon).", "r²SCAN relaxation of the glass in our DFT code, 6 runs (99 atoms): 207 to 644 s each on 16 vCPUs (AMD EPYC, Intel Xeon).", "levels of the glass in our DFT code, once with HSE06 and twice with dielectric-dependent PBE0, 6 runs (99 atoms): 538 to 1,775 s each on 16 vCPUs (AMD EPYC, Intel Xeon).", "melt and quench of the insulator on the channel with PET-MAD, 10 runs (287 atoms): 1,375 to 1,988 s each on 16 vCPUs (AMD EPYC).", "r²SCAN relaxation of the stack in our DFT code, 10 runs (377 atoms): 572 to 1,233 s each on 16 vCPUs (AMD EPYC, Intel Xeon)."]}